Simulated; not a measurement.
{"formula": "Ti3VC3", "space_group": "Cmcm", "property": "Bader charges", "method": {"name": "r²SCAN, with Bader's analysis of the density", "program": "our DFT code", "known_error": "In our tests on over 100 crystals, our DFT code's and VASP's mean charges of an element differed by 0.01 e in the median, and by about 0.3 e at most, in perchlorates, where our DFT code's match a calculation with all the electrons."}, "notes": ["Sites are numbered by element in the order of the structure's list, and are given only where an element's atoms differ by 0.05 e or more.", "A Bader charge is not an oxidation state: in a salt it's usually smaller, and in an alloy it also counts how the atoms share the space.", "Our own script averages the atoms' charges, and gives any maximum of the density on a bond between two like atoms of a non-metal or metalloid to those atoms.", "Electrons between the atoms, as in an electride, count as an atom's unless the density has a maximum there.", "The remaining notes are on the crystal's structure and ground state.", "r²SCAN can give a metal moments that are too large, or that the real one lacks, and can choose the wrong order."], "values": {"mean_charges_e": {"Ti": 1.63, "V": 0.91, "C": -1.93}, "charges_of_unlike_sites_e": {"Ti1": 1.57, "Ti2": 1.65, "C1": -1.88, "C2": -1.95}, "mean_basin_volumes_Å3": {"Ti": 8.9, "V": 13.2, "C": 12.7}}, "structure": {"cell": {"a": 8.284, "b": 8.668, "c": 4.35}, "sites": [["Ti", "4c", 0, 0.1135, 0.25], ["Ti", "8g", 0.2472, 0.3763, 0.25], ["V", "4c", 0, 0.6468, 0.25], ["C", "4c", 0, 0.8731, 0.25], ["C", "8g", 0.2391, 0.6243, 0.25]], "relaxed_in": "r²SCAN", "starting_structure": "a calculated one from the Alexandria database"}, "ground_state": {"method": "r²SCAN", "program": "our DFT code", "energy_above_hull_meV_per_atom": 78, "magnetic_order": "antiferromagnetic"}, "run_times": {"this_property": ["Our DFT code, r²SCAN single point with Bader charges (14 atoms, 600 k-points, spin-polarised): 84 s on 16 vCPUs (AMD EPYC)."]}}